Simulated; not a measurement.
{"film": "amorphous Ga–Zn oxide (Ga:Zn = 1:2)", "defect": "an oxygen vacancy", "method": "Plane-wave PAW DFT in VASP 6.6.1, with the potentials In_d, Ga_d_GW, Zn, O and H, at 450 eV, in a periodic amorphous cell of about 72 metal atoms, made self-consistent at the one k-point (¼, ¼, ¼). Each run begins with a rough one in PBEsol, which in a charged cell gives a BRMIX warning, as it starts from neutral atoms. Every run is a single point at a structure that r²SCAN relaxed in our DFT code, in a cell that a learned potential had quenched. A defect's structure is a minimum from a search about one site. It needn't be the lowest there, nor its charge the stable one. The cell has one defect for about 100 O, and a uniform background cancels any charge. Its O are matched to the perfect film's by the least movement, which also names any vacant site, and a distance from the defect is from the nearest of that site and its H. r²SCAN and LAK are meta-GGAs, and HSE06 is a screened hybrid. A quadrupole coupling, as NMR sees it, is C_Q = eQV_zz/h, where V_zz is the largest principal value in size of the electric field gradient at the nucleus, with the atoms at rest and no spin. η is that tensor's asymmetry, from 0 to 1, and near 1 the sign of C_Q means little. Q is 2.85783 for ²H, −25.58 for ¹⁷O, 772 for ¹¹⁵In, 107 for ⁷¹Ga and 122 for ⁶⁷Zn, in mb (Pyykkö, Mol. Phys. 116, 1328, 2018), the last good to 8%. The cores are frozen, so their polarisation is left out. The atoms described are any H, any hydroxyl's O, the nearest metal to any H on metal and, where electrons are trapped, the nearby metal or pair of metals whose spheres gain most s electrons in r²SCAN. Beside an H, those must also match the metals that hold the electrons in our DFT code. If that leaves no O or no metal, the most changed one is added, which is that within 4 Å whose 1s level the defect moves most, up or down. In, Ga and Zn count as bonded to O within 2.65, 2.35 and 2.5 Å, and to H within 2.45, 2.2 and 2.25, and H to O within 1.3.", "film's_making": "The film is modelled by 7 cubic, periodic and stoichiometric cells of 156 atoms, with no surface and no hydrogen of their own. A learned potential cooled each from a melt, at 30 K/ps from 1,900 to 700 K, at no pressure. Most compositions were cooled more slowly, but those like this one then tend to crystallise. 1 more of this film's cells was dropped for beginning to crystallise. r²SCAN relaxed the cells to zero pressure, though a cube keeps a shear stress of about 1 GPa, and aged them: it put a vacancy (neutral, and +2) or a proton at each O, or a hydride beside each metal atom, relaxed, undid that and relaxed again, and kept any form that was over 0.04 eV lower with no O–O or metal–metal bond. A wider search can still find lower ones. A sputtered or ALD film isn't made so, and its structure may differ.", "known_errors": "Against PySCF's r²SCAN with all electrons in 11 small molecules, the gradients at In, Ga and Zn were on average 10 to 12% too small with the usual potentials, and 2 to 4% with semicore ones, which free the next s and p shells. With either they were about 4% too small at O, and 3% too large at H. In four cells of amorphous InGaZnO₄, semicore potentials raised In's by 10%, Ga's by 9% and Zn's by 4%. No value here is corrected for that. In five defects' cells with the usual potentials, a cutoff of 600 eV or four k-points moved an element's in r²SCAN by under 1% on average. No larger cell was tried, and no second code has repeated a film.", "lab_check": "Against seven measured couplings of Zn, Ga and O in crystalline oxides and hydroxides, r²SCAN's median miss was 20%, which misses our bar of 15%, LAK's 20% and HSE06's 18%. r²SCAN's were 20 to 26% too small at three Ga, 43% at the one Zn, and up to 17% too large at three O. With semicore potentials, which we tried afterwards, its median miss was 18%. We found none at In or H, or in a film.", "series": "Quadrupole couplings: oxygen vacancies in amorphous Ga–Zn oxide (Ga:Zn = 1:2)", "cell": {"name": "cell 1, site 154", "atoms_with_no_defect": "Ga24 Zn48 O84", "side_Å": 12.56, "film's_density_g/cm³": 5.14}, "charge": "+2", "metals_about_the_vacant_site_in_the_perfect_film": "Zn4", "atoms_within_4_Å_of_the_defect_or_described_below,_by_their_numbers_in_this_cell,_xyz_in_Å": "the vacant site: 0.00 0.00 0.00; Zn 50: -1.68 0.75 1.22; O 146: -0.96 2.16 -0.25; Zn 35: 2.20 -0.65 1.21; O 101: 1.05 -2.32 0.62; O 95: -1.27 -0.60 2.47; Zn 25: 1.13 -2.38 -1.37; Ga 14: 0.59 3.04 0.29; Zn 34: -0.96 0.85 -2.93; O 141: 1.11 1.40 -2.78; O 119: -3.28 -0.15 0.44; O 83: 3.35 -0.26 -0.45; Zn 43: 2.74 1.20 -1.65; O 127: 0.54 2.75 2.08; O 121: -1.62 -3.19 0.49; O 89: 2.28 2.77 -0.48; O 133: 2.07 -1.35 -2.65; O 112: 1.55 -0.44 3.34; Zn 38: -2.47 -2.05 1.87; O 126: -2.84 0.18 -2.54; O 135: -0.43 -3.09 -2.23; Ga 10: -0.20 -3.55 1.69; O 99: 3.41 0.93 1.81; Ga 0: -0.23 -0.30 3.95", "about_this_form": ["A wider search in r²SCAN has since found a lower form at this site and charge."], "nuclei": [{"nucleus": "¹⁷O of atom 101", "is": "the most changed O within 4 Å", "neighbours_(and_how_many_O_each_metal_has)": "Zn at 1.97 Å (4 O), Zn at 1.99 Å (4 O), Ga at 2.06 Å (5 O), Zn at 2.11 Å (5 O)", "from_the_defect_Å": 2.62, "in_the_perfect_film": "Ga at 1.92 Å (5 O), Zn at 1.93 Å (4 O), Zn at 1.95 Å (4 O), Zn at 2.39 Å (5 O)", "moved_from_there_Å": 0.27, "in_the_perfect_film_in_r²SCAN": {"C_Q_MHz": -3.01, "η": 0.59}, "C_Q_MHz": {"r²SCAN": 2.4, "LAK": 2.34, "HSE06": -2.41}, "η": {"r²SCAN": 0.95, "LAK": 0.95, "HSE06": 1.0}}, {"nucleus": "⁶⁷Zn of atom 34", "is": "the most changed metal within 4 Å", "neighbours": "O at 1.94, 1.97, 2.03 and 2.15 Å; nearest metal Zn at 2.72 Å", "from_the_defect_Å": 3.2, "in_the_perfect_film": "O at 1.94, 1.99, 2.00 and 2.16 Å; nearest metal Zn at 2.87 Å", "moved_from_there_Å": 1.4, "in_the_perfect_film_in_r²SCAN": {"C_Q_MHz": -12.2, "η": 0.43}, "C_Q_MHz": {"r²SCAN": 18.5, "LAK": 18.9, "HSE06": 18.8}, "η": {"r²SCAN": 0.47, "LAK": 0.46, "HSE06": 0.48}}], "other_atoms_within_4_Å": {"columns": "the atom (and its neighbours), its distance from the defect in Å, C_Q in MHz in the perfect film in r²SCAN, the same here in r²SCAN, LAK and HSE06, and η here in r²SCAN", "rows": ["Zn 50 (4 O) 2.21 16.1 -20.6 -20.8 -21.6 0.72", "O 146 (Ga2Zn) 2.38 5.01 4.16 3.98 4.28 0.51", "Zn 35 (5 O) 2.59 19.8 23.2 23.9 23.5 0.39", "O 95 (GaZn2) 2.85 -4.92 5.13 4.71 5.35 0.52", "Zn 25 (4 O) 2.97 24.4 38.1 38.9 38.7 0.24", "Ga 14 (4 O) 3.11 17.9 18.5 18.4 19.2 0.63", "O 141 (GaZn3) 3.30 1.46 -2.09 -1.93 -2.19 0.68", "O 119 (GaZn2) 3.32 4.88 4.28 3.97 4.44 0.24", "O 83 (GaZn3) 3.39 -1.76 -1.56 -1.63 -1.55 0.73", "Zn 43 (4 O) 3.42 15.9 17.9 18.2 18.2 0.56", "O 127 (Ga2Zn) 3.49 -4.53 -3.83 -3.54 -4.06 0.97", "O 121 (Ga2Zn) 3.61 5.22 5.71 5.31 5.91 0.72", "O 89 (GaZn3) 3.62 2.06 2.03 1.94 2.11 0.47", "O 133 (GaZn2) 3.62 4.88 4.40 4.10 4.55 0.87", "O 112 (Ga2Zn2) 3.71 1.15 1.99 1.81 2.17 0.72", "Zn 38 (4 O) 3.72 16.2 14.9 15.3 15.3 0.39", "O 126 (GaZn3) 3.81 3.31 2.15 2.00 2.26 0.37", "O 135 (Ga2Zn) 3.84 4.77 5.19 4.72 5.40 0.23", "Ga 10 (5 O) 3.94 10.4 -13.4 -13.5 -14.0 0.42", "O 99 (GaZn3) 3.97 -2.32 -2.08 -1.94 -2.22 0.59", "Ga 0 (4 O) 3.97 9.8 10.3 10.3 10.9 0.79"]}, "run_times": ["r²SCAN ground state, with core levels and field gradients, in VASP, 2 runs (155 to 156 atoms): 413 to 458 s each on 16 vCPUs (AMD EPYC).", "LAK ground state, with core levels and field gradients, in VASP (155 atoms): 413 s on 16 vCPUs (AMD EPYC).", "HSE06 ground state, with core levels and field gradients, in VASP (155 atoms): 2,104 s on 16 vCPUs (AMD EPYC)."]}